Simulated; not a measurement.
{"formula": "CaInF3", "space_group": "R3m", "property": "piezoelectric response", "method": {"name": "r²SCAN, from the Berry phases and stresses of strained cells, the Born charges and the vibrations at Γ, at 0 K", "program": "dft", "known_error": "In our tests of r²SCAN on three crystals like wurtzite, d₃₃ was 2 to 20% from the measured one, and a soft crystal's coefficients, or those whose electrons' and atoms' parts largely cancel, can be much further off."}, "notes": ["The coefficients are the independent ones of one domain, in Voigt's notation, with x along a and y in the plane of a and b. e is for a held strain, and d for a free crystal. Both change sign in the inverted crystal.", "The remaining notes are on the crystal's structure and ground state.", "The gap of a halide in r²SCAN is typically 25 to 35% too narrow, by our tests."], "values": {"largest_longitudinal_e_C_per_m2": 0.97, "largest_longitudinal_d_pC_per_N": 56.7, "largest_shear_d_pC_per_N": 61.8, "size_of_hydrostatic_d_pC_per_N": 27.7, "largest_longitudinal_g_mV_m_per_N": 368, "largest_thickness_coupling_k2_percent": 24.0, "largest_shear_thickness_coupling_k2_percent": 31.8, "largest_clamped_film_e31f_C_per_m2": 1.1, "largest_harvesting_figure_GPa": 9.8, "e_C_per_m2": {"e15": -0.13, "e22": 0.46, "e31": -0.21, "e33": 0.97}, "d_pC_per_N": {"d15": 0.1, "d22": 12.4, "d31": -14.5, "d33": 56.7}, "elastic_constants_GPa": {"C11": 82.6, "C12": 45.4, "C13": 29.0, "C33": 31.9, "C44": 23.5, "C14": 5.2}}, "structure": {"cell": {"a": 6.429, "c": 7.362}, "sites": [["Ca", "3a", 0, 0, 0], ["In", "3a", 0, 0, 0.4591], ["F", "9b", 0.188, 0.812, 0.8898]], "relaxed_in": "r²SCAN", "starting_structure": "a calculated one from the Alexandria database"}, "ground_state": {"method": "r²SCAN", "program": "dft", "energy_above_hull_meV_per_atom": 104, "magnetic_order": "none"}, "notes_on_the_results": {"notes": ["The longitudinal e is largest in size along c, at +0.97 C/m². Of that, +0.49 comes from the electrons with the atoms held, and +0.48 from the atoms' shifts, to which the vibration at 203 cm⁻¹ (68% F and 30% Ca, by kinetic energy) gives +0.93.", "A plate's most nearly longitudinal thickness vibration has a coupling k² of up to 24.0%, with the plate's normal along c. Along it, the static permittivity with the cell held is 10.5, and the stiffness against stretching is 32 GPa. A shear thickness vibration's k² is up to 31.8%, with the normal along (x, y, z) = (0.00, −0.54, 0.84). Its motion is along (x, y, z) = (0.00, 0.61, 0.79), with an e of 0.69 C/m² in size and a stiffness at zero field of 10.9 GPa. The static permittivity along that normal is 10.6.", "In a film that its substrate holds in the plane, the transverse coefficient e₃₁,f, which is the charge on its faces for a stretch in the plane, is up to 1.10 C/m² in size, with the film's normal along (x, y, z) = (0.00, 0.08, 1.00). With that normal, e₃₁,f is −1.10 C/m² for a stretch along (x, y, z) = (1.00, 0.00, 0.00), against −1.05 for one across that. Of the −1.10, −0.34 comes from the electrons with the atoms held, and −0.76 from the atoms' shifts, to which the vibration at 203 cm⁻¹ (68% F and 30% Ca, by kinetic energy) gives −0.99. The harvesting figure e₃₁,f²/ε is up to 9.8 GPa, with the normal along (x, y, z) = (0.00, 0.06, 1.00), where the film's relative permittivity is 13.9.", "In size, the largest longitudinal d is 56.7 pC/N, along c. The largest voltage coefficient g of a plate with electrodes on its faces, which is d over the free crystal's permittivity, both along its normal, is 368 mV m/N, along c. The largest shear coefficient of any cut is 61.8 pC/N in size, with the field along (x, y, z) = (0.00, −0.61, 0.79), and the shear in a plane that contains the field. The hydrostatic coefficient, which is the polarisation that an equal pressure on all sides gives, is 27.7 pC/N in size. For a field along the polar axis, in whichever sense gives the larger result, the least of the three principal strain coefficients is −14.5 pC/N."]}, "run_times": {"this_property": ["r²SCAN DFPT Γ-point phonons, permittivity and Born charges with their ground state (5 atoms, 108 k-points, further k-points of its own for the field's response): 50 s on 4 vCPUs (Intel Xeon).", "r²SCAN single point with Berry-phase polarisation, 5 runs (5 atoms, 6×6×6 k-mesh): 7 to 17 s each on 4 vCPUs (Intel Xeon), summing to 52 s.", "Together these used 6.8 vCPU-minutes."]}}